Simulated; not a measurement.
{"formula": "Sc3BSe6", "space_group": "Cmc2_1", "property": "Bader charges", "method": {"name": "r²SCAN, with Bader's analysis of the density", "program": "our DFT code", "known_error": "In our tests on over 100 crystals, our DFT code's and VASP's mean charges of an element differed by 0.01 e in the median, and by about 0.3 e at most, in perchlorates, where our DFT code's match a calculation with all the electrons."}, "notes": ["Sites are numbered by element in the order of the structure's list, and are given only where an element's atoms differ by 0.05 e or more.", "A Bader charge is not an oxidation state: in a salt it's usually smaller, and in an alloy it also counts how the atoms share the space.", "Our own script averages the atoms' charges, and gives any maximum of the density on a bond between two like atoms of a non-metal or metalloid to those atoms.", "The remaining notes are on the crystal's structure and ground state.", "The gap in r²SCAN is typically 20 to 30% too narrow, by our tests."], "structure": {"cell": {"a": 10.582, "b": 13.106, "c": 6.249}, "sites": [["Sc", "4a", 0, 0.0942, 0], ["Sc", "8b", 0.1818, 0.4011, 0.1162], ["B", "4a", 0, 0.3003, 0.6602], ["Se", "4a", 0, 0.2899, 0.3312], ["Se", "4a", 0, 0.4479, 0.7885], ["Se", "8b", 0.1554, 0.2353, 0.8133], ["Se", "8b", 0.1643, 0.0381, 0.306]], "relaxed_in": "r²SCAN", "starting_structure": "a calculated one from the Alexandria database"}, "values": {"mean_charges_e": {"Sc": 1.79, "B": 0.83, "Se": -1.03}, "charges_of_unlike_sites_e": {"Se1": -0.97, "Se2": -1.01, "Se3": -0.95, "Se4": -1.16}, "mean_basin_volumes_Å3": {"Sc": 11.2, "B": 7.1, "Se": 29.3}}, "ground_state": {"method": "r²SCAN", "program": "our DFT code", "energy_above_hull_meV_per_atom": 122, "magnetic_order": "none"}, "run_times": {"this_property": ["Our DFT code, r²SCAN single point with Bader charges (20 atoms, 90 k-points): 90 s on 4 vCPUs (Intel Xeon)."]}}